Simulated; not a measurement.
{"formula": "Hf2CoAl8", "space_group": "P4/mmm", "property": "plasma frequency and Fermi velocity", "method": {"name": "r²SCAN", "program": "The DFT code and BoltzTraP2 26.3.1", "known_error": "In our tests on 28 metals, its plasma frequencies missed the measured ones by 13% in the median and were mostly too high, most of all in the magnets Fe and FeSn, at 1.7 and 2.6 times the measured."}, "notes": ["BoltzTraP2 interpolated the bands from 288 irreducible k-points. The sums over the Fermi surface are at 300 K, without spin–orbit coupling. The plasma frequency is Drude's, unscreened. All electrons are taken to have one mean free path λ, which isn't calculated. Correlations that make electrons heavier are left out.", "The remaining notes are on the crystal's structure and ground state.", "r²SCAN puts the magnetic metals Cr, Fe and Co too low in energy beside many of their compounds, so one that has been made can seem unstable, most of all where that element is among its competing phases."], "values": {"plasma_frequency_eV": 4.46, "rms_fermi_velocity_1e5_m_per_s": 6.2, "resistivity_times_mean_free_path_1e-16_ohm_m2": 17.0, "lowest_plasma_frequency_eV": 2.25, "highest_plasma_frequency_eV": 5.23, "resistivity_times_mean_free_path_along_best_axis_1e-16_ohm_m2": 12.7, "resistivity_times_mean_free_path_along_worst_axis_1e-16_ohm_m2": 51.1}, "structure": {"cell": {"a": 4.074, "c": 10.676}, "sites": [["Hf", "2g", 0, 0, 0.3107], ["Co", "1a", 0, 0, 0], ["Al", "2e", 0, 0.5, 0.5], ["Al", "2h", 0.5, 0.5, 0.3084], ["Al", "4i", 0, 0.5, 0.1206]], "relaxed_in": "r²SCAN", "starting_structure": "a calculated one from the Alexandria database"}, "ground_state": {"method": "r²SCAN", "program": "dft", "energy_above_hull_meV_per_atom": 6, "magnetic_order": "none"}, "notes_on_the_results": {"notes": ["The plasma frequency is 5.23 eV in the ab plane and 2.25 along c, with a root mean square of 4.46. On their own k-mesh, these sums have 0.32 states per eV and atom at the Fermi level.", "The resistivity times λ is 12.7 × 10⁻¹⁶ Ω m² in the ab plane and 51.1 along c, with a harmonic mean of 17.0."]}, "run_times": {"this_property": ["r²SCAN single point with band energies, 5 runs (11 atoms, 256 k-points): from 10 s (bands at 50 k-points) to 37 s (bands at 320 k-points) on 4 vCPUs, summing to 92 s.", "BoltzTraP2, band interpolation and Boltzmann transport, 3 runs (11 atoms): from 6 s (6 bands, 50 irreducible k-points) to 7 s (7 bands, 288 irreducible k-points) on 4 vCPUs (Intel Xeon), summing to 20 s.", "Together these used 7.5 vCPU-minutes."]}}